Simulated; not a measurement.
{"formula": "Sr2PtZn", "space_group": "P2_1/m", "property": "orbital make-up of the electronic states", "method": {"name": "r²SCAN, with Löwdin's projections of the states", "program": "our DFT code", "known_error": "In our tests on 61 crystals, our DFT code and VASP agreed within 0.05 eV on a centre and 1 point on a share nine times in ten, but another choice of orbitals often changes a share by 10 to 60% of itself, and typically moves a centre by 0.1 eV, or by 0.3 for an early metal's d and 0.7 for a metal's p."}, "notes": ["Our DFT code projects the states on free atoms' orbitals, made orthogonal by Löwdin's method, and our own script averages over energy, so counts and shares are approximate.", "A shell's centre is the mean energy of the middle 80% of its filled states, over all its element's atoms, and its marks are the means around their 10% and 90% points. Its count includes its share of the bonds, so a formally empty shell has one too.", "In our tests against measurement (in arXiv:1505.05245 and arXiv:2007.11150), r²SCAN put the d states of Zn and Cd 1.6 to 3.2 eV too high.", "Energies are from the Fermi level, and states are counted down to −12 eV, or −17 for Zn 3d. A shell may have gaps between its marks, so its centre is a mean and needn't be a level. Weight in a distant band can pull a mark far out, and the centre too.", "Densities of states are of both spins, and are converged to about 5%, except beside narrow peaks and in dips. Those at the Fermi level are averaged over about 0.1 eV, so beside a steep edge they take in its tail.", "The rest of the states lies in shells that aren't named, such as most elements' outer s, or in no orbital, as between the atoms. Most metals' empty p shells aren't projected on, so their neighbours' counts and shares take in part of that weight.", "The empty d shell of Sr is projected on for the shares, and not for the counts.", "The d shell of Sr is wide enough to take in part of the neighbours' states, so its weight at the Fermi level can be too high.", "These states are calculated without spin–orbit coupling, which would split Pt 5d."], "caution": "The crystal's structure or ground state is in some doubt; see the notes after the results.", "structure": {"cell": {"a": 6.184, "b": 4.428, "c": 8.837, "beta": 108.94}, "sites": [["Sr", "2e", 0.1992, 0.25, 0.4242], ["Sr", "2e", 0.724, 0.25, 0.934], ["Pt", "2e", 0.1693, 0.25, 0.7777], ["Zn", "2e", 0.659, 0.25, 0.2766]], "relaxed_in": "r²SCAN", "starting_structure": "a guess, made by putting other elements into another crystal's structure, and relaxing or resizing it with learned potentials"}, "values": {"filled_shells": {"Pt 5d": {"electrons_per_atom": 9.5, "centre_eV": -3.0, "lower_mark_eV": -3.6, "upper_mark_eV": -2.4}, "Zn 3d": {"electrons_per_atom": 10.0, "centre_eV": -7.48, "lower_mark_eV": -7.6, "upper_mark_eV": -7.4}}, "states_at_the_fermi_level_per_eV_per_atom": 0.57, "mean_states_per_eV_per_atom_in_ranges_from_the_fermi_level": {"−1.5 to 0 eV": 0.33, "−0.3 to 0 eV": 0.51, "0 to 0.3 eV": 0.58, "0 to 1.5 eV": 0.85}, "shares_at_the_fermi_level_percent": {"Sr 4d": 55, "Pt 5d": 7, "the rest": 38}, "states_at_the_fermi_level_per_eV_per_atom_of_its_element": {"Sr 4d": 0.62, "Pt 5d": 0.17, "Zn 3d": 0.007}}, "ground_state": {"method": "r²SCAN", "program": "our DFT code", "energy_above_hull_meV_per_atom": 0, "magnetic_order": "none"}, "notes_on_the_results": {"notes": ["Within 1.5 eV of the Fermi level the density of states, per eV and atom and averaged over about 0.1 eV, is highest (1.15) at +1.30 eV. Within 1.5 eV of the Fermi level it is lowest (0.15) at −1.40 eV.", "The remaining notes are on the crystal's structure and ground state.", "Learned potentials relaxed some other structures of this formula and put them higher, and DFT didn't calculate them, so one may still be lower."]}, "run_times": {"this_property": ["Our DFT code, r²SCAN single point with density of states, 2 runs (8 atoms, 240 k-points, 1,320-point k-mesh for the density of states): 31 to 32 s each on 16 vCPUs (AMD EPYC).", "Of these, the runs added for the analysis of the shells (methods run: r²SCAN) used 8.3 vCPU-minutes.", "Of these, the runs added for the analysis of the Fermi level (methods run: r²SCAN) used 8.5 vCPU-minutes.", "A calculation may also rest on runs that weren't added for it."]}}